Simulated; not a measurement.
{"formula": "VB4O7", "space_group": "Cmcm", "property": "magnetic ground state among collinear orders", "method": {"name": "r²SCAN+U (U = 1 eV on V)", "program": "dft", "known_error": "On oxides and halides with a U in our tests, it told rightly whether a magnet has a net moment or is an antiferromagnet in 158 of 184, missed measured ordered moments by 0.3 μB on average, and gave an order to 10 of 11 that really have none. Its competing phases and elements may have used any of our builds. Put on one zero, their energies agreed within 0.13 meV per atom in nine of ten, but about one magnetic run in fifty ended in another state."}, "notes": ["The moments are spins alone, and a site's is that within a sphere whose radius is about 0.4 of its atom's shortest bond.", "In our tests on oxides, the gap in r²SCAN with a U missed measured ones by 0.5 eV on average, and was about as often too wide as too narrow."], "caution": "Some of these results are doubtful; see the notes after them.", "structure": {"cell": {"a": 10.969, "b": 6.434, "c": 5.266}, "sites": [["V", "4c", 0, 0.2393, 0.25], ["B", "8e", 0.2056, 0, 0], ["B", "8g", 0.1174, 0.6906, 0.25], ["O", "4c", 0, 0.5801, 0.25], ["O", "8g", 0.2193, 0.5249, 0.25], ["O", "16h", 0.131, 0.1824, 0.5269]], "relaxed_in": "r²SCAN+U (U = 1 eV on V)", "starting_structure": "a calculated one from the Alexandria database"}, "values": {"magnetic_order": "antiferromagnetic", "kind_of_order_is_decided_in_this_method": true, "net_moment_μB_per_formula_unit": 0.0, "site_moments_μB": {"V": [2.26, -2.26]}, "list_of_orders": [{"order": "the ground state's order (spins opposed in half of the V–V pairs at 4.05 Å, half at 4.26 Å and none at 6.36 Å)", "energy_meV_per_magnetic_atom": -5.0}, {"order": "spins opposed in half of the V–V pairs at 4.05 Å, half at 4.26 Å and half at 6.36 Å", "energy_meV_per_magnetic_atom": -5.0}, {"order": "spins opposed in half of the V–V pairs at 4.05 Å, half at 4.26 Å and all at 6.36 Å", "energy_meV_per_magnetic_atom": -4.9}, {"order": "spins opposed in all of the V–V pairs at 4.05 Å, all at 4.26 Å and none at 6.36 Å", "energy_meV_per_magnetic_atom": -3.9}, {"order": "parallel spins", "energy_meV_per_magnetic_atom": 0}]}, "ground_state": {"method": "r²SCAN+U", "program": "dft", "energy_above_hull_meV_per_atom": 45}, "notes_on_the_results": {"notes": ["By their coarse meshes of k-points, the list's energies can be several meV off.", "Spins are opposed in half of the V–V pairs at 4.05 Å and in half at 4.26 Å. The spins form (001) layers 2.6 Å apart, two up and two down.", "This is the lowest state found from ten collinear starts. The list's distances and energies, per V, are from rougher runs with fewer k-points, on the structure relaxed from parallel spins. With the full k-points, and relaxed only where that promised a gain, this state lies 5.0 meV per V below parallel spins. Relaxing this order promised next to no gain, so its structure is the one to which the parallel start relaxed. The list leaves out further states, from −3.7 up."]}}